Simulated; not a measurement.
{"material": "amorphous Al₅₁Ca₄₉ oxide", "nominal_atomic_percent": {"Al": 22.62, "Ca": 21.73, "O": 55.65}, "how_its_cells_were_made": "The learned potential PET-MAD-S 1.6 cooled 6 melts of about 97 atoms (starting temperature 3200 to 3800 K) at 71 to 83 K/ps, with its pressure corrected to DFT's, to 45% of their starting temperature, and then to 300 K in a few ps. VASP, in r²SCAN+rVV10 without spin, then relaxed each glass's atoms and volume at 0 K. Springs kept the hot anions from pairing. So fast a quench leaves more disorder than a real glass has, and the composition may really crystallise or unmix.", "cell": "Number 5 of 6. One cell's values scatter about the glass's.", "atoms_in_the_cell": {"Al": 22, "Ca": 21, "O": 54}, "structure": {"method": "A learned potential's quench, last relaxed in r²SCAN+rVV10 by our DFT code.", "cubic_cell_side_angstrom": 10.841, "positions_angstrom": {"Al": [[5.22, 3.46, 9.12], [7.64, 10.34, 8.99], [2.41, 6.07, 1.49], [4.42, 7.46, 6.76], [4.36, 3.31, 1.34], [5.34, 2.91, 4.39], [10.11, 9.2, 1.32], [7.55, 1.18, 4.19], [10.12, 8.14, 4.23], [1.26, 10.63, 4.3], [8.11, 2.55, 9.34], [9.73, 1.1, 2.23], [3.5, 1.22, 10.13], [0.63, 0.73, 10.47], [0.39, 2.44, 4.52], [9.96, 6.37, 1.59], [3.83, 4.6, 6.61], [8.39, 7.61, 9.69], [9.95, 4.97, 9.57], [2.88, 1.92, 5.66], [4.9, 7.34, 2.64], [9.86, 5.32, 4.35]], "Ca": [[6.11, 1.29, 7.1], [0.89, 2.76, 8.17], [0.12, 8.93, 9.34], [7.02, 6.31, 4.42], [6.87, 9.12, 5.84], [2.33, 6.38, 8.71], [5.06, 6.31, 10.82], [0.84, 3.66, 0.76], [2.68, 9.74, 7.67], [8.63, 3.13, 6.49], [5.21, 9.12, 9.75], [6.92, 5.69, 7.92], [2.32, 4.74, 3.98], [7.04, 9.15, 2.02], [10.0, 0.09, 6.75], [4.45, 10.26, 4.13], [7.57, 4.21, 1.69], [9.97, 7.1, 6.81], [6.48, 1.17, 1.21], [2.76, 9.19, 1.09], [2.17, 7.87, 4.86]], "O": [[5.96, 6.03, 2.15], [8.26, 1.05, 8.44], [8.05, 0.32, 5.63], [2.96, 4.35, 1.67], [1.07, 8.03, 7.68], [3.92, 8.91, 5.89], [9.43, 7.87, 0.29], [8.62, 8.01, 5.05], [8.81, 9.01, 8.63], [8.79, 5.21, 5.76], [6.75, 7.15, 9.72], [10.52, 1.67, 0.78], [0.61, 9.94, 0.47], [4.62, 4.82, 8.16], [8.45, 2.04, 2.92], [5.12, 4.07, 10.76], [3.14, 6.2, 6.29], [7.06, 10.19, 10.65], [4.56, 4.32, 5.04], [5.52, 3.07, 2.65], [6.27, 10.06, 7.91], [0.76, 5.76, 1.79], [1.88, 1.96, 10.2], [10.82, 3.97, 3.89], [0.33, 0.26, 8.79], [10.43, 8.01, 2.52], [4.2, 1.62, 0.84], [4.55, 1.52, 5.26], [4.53, 1.88, 8.85], [0.23, 9.39, 5.01], [6.82, 3.34, 8.3], [4.92, 8.47, 1.25], [9.45, 5.09, 0.41], [2.13, 2.55, 4.23], [8.9, 5.83, 2.95], [4.02, 7.83, 8.41], [5.8, 8.25, 3.83], [6.42, 0.16, 3.28], [9.48, 3.49, 8.74], [9.17, 6.32, 8.75], [6.06, 6.97, 6.41], [2.41, 9.82, 3.3], [2.69, 3.26, 6.81], [2.01, 0.39, 5.84], [3.24, 10.34, 9.93], [9.04, 10.34, 1.99], [10.62, 2.22, 6.15], [3.19, 6.84, 2.93], [0.84, 4.78, 9.44], [0.1, 0.95, 3.57], [0.17, 6.63, 4.78], [7.6, 2.65, 0.11], [2.77, 6.98, 0.08], [6.92, 2.63, 5.08]]}}, "density": {"method": "The volume that VASP's r²SCAN+rVV10 gave after the learned potential's quench.", "known_error": "It was 4% from the measured density (root mean square) in 45 oxide glasses and dense films.", "g_per_cm3": 3.0}, "thermal_conductivity": {"method": "Calculated by the harmonic theory of Allen and Feldman, in r²SCAN+rVV10 without spin, by our plane-wave PAW DFT code. That relaxed the cell's atoms again at its volume, to 0.003 eV/Å, and found its force constants by perturbation theory, at 500 eV and Γ. They were interpolated to 4×4×4 wavevectors, with the long-ranged forces of the Born charges. A mode's diffusivity sums its couplings to the others by the heat flux, and we gave that sum's delta function a Gaussian's standard deviation of 1.2 meV, which is four spacings of the lower half of the modes. The modes have Bose–Einstein statistics, and the structure is frozen at every temperature. Anharmonicity, the long free paths of sound waves, any electrons' heat and a film's interfaces are left out.", "known_error": "It usually reads low, and it failed its check on films. For about 55 bulk oxide glasses at room temperature, it gave a median 0.8 of the measured value, and 0.65 to 1.1 for eight in ten. About a quarter of those were measured as diffusivities, which we multiplied by our own heat capacities. For 19 oxide and nitride films the median was 0.8 too, but that range was 0.5 to 1.6, and it predicted the changes between one laboratory's films no better than assuming none. In–Zn and In–Ga–Zn oxides read 0.45 to 0.75, and no oxide of Hf or Zr could be checked. Other temperatures are nearly unchecked, and the cold values can be much lower still, as Si₃N₄'s was at 100 K.", "at_300_k_w_per_m_k": 1.08, "along_x_y_and_z_at_300_k_w_per_m_k": [1.03, 1.16, 1.04], "by_temperature_w_per_m_k": {"100 K": 0.534, "150 K": 0.762, "200 K": 0.91, "250 K": 1.01, "300 K": 1.08, "400 K": 1.16, "500 K": 1.21, "600 K": 1.24}}, "dielectric_response": {"method": "Perturbation theory in r²SCAN+rVV10 by our DFT code, on a shifted 2×2×2 mesh, with the ions' part from the harmonic modes at Γ. One soft mode can dominate that part in a cell.", "known_error": "These weren't themselves checked against measurements. In 356 oxide cells both constants were a median 2% above those of a method in VASP, whose static constant erred by about 25% against measured oxides. That one was 1.6 to 1.8 times too high for five of nine films with much La or Zr, and only 0.4 to 0.6 of the four highest measured constants, those of Nb₂O₅, SrTa₂O₆, LaLuO₃ and a bismuth borate.", "electronic_dielectric_constant": 2.95, "static_dielectric_constant": 9.85, "mean_born_charges_e": {"Al": 2.51, "Ca": 2.32, "O": -1.92}}, "run_times": ["r²SCAN+rVV10 relaxation, perturbation theory with a field and Allen–Feldman sums in our DFT code (97 atoms): 310 s on 16 vCPUs (AMD EPYC)."]}